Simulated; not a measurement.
{"formula": "MgGaO(BO3)", "space_group": "Pnma", "property": "effective masses", "method": {"name": "r²SCAN without spin–orbit coupling or phonons, as the bare bands' conductivity masses, averaged over each edge's carriers at 300 K", "program": "The DFT code and BoltzTraP2 26.3.1", "known_error": "In our tests against HSE06 with spin–orbit coupling, r²SCAN's mean masses were 8% off for the electrons of 12 semiconductors and 13% off for the holes of nine, which were mostly too light."}, "notes": ["A carrier's mass is the harmonic mean over directions.", "The distance to the next band is the least at one k-point, among the states within 0.1 eV of the edge.", "Coordinates of k are in the reciprocal axes of the conventional cell.", "The remaining notes are on the crystal's structure and ground state.", "The gap in r²SCAN is typically 20 to 30% too narrow, by our tests."], "structure": {"cell": {"a": 9.219, "b": 3.061, "c": 9.305}, "sites": [["Mg", "4c", 0.1035, 0.25, 0.1851], ["Ga", "4c", 0.1155, 0.25, 0.5677], ["B", "4c", 0.1657, 0.25, 0.8703], ["O", "4c", 0.008, 0.25, 0.3849], ["O", "4c", 0.0214, 0.25, 0.8706], ["O", "4c", 0.244, 0.25, -0.0002], ["O", "4c", 0.2419, 0.25, 0.7401]], "relaxed_in": "r²SCAN", "starting_structure": "a calculated one from the Materials Project"}, "values": {"electron_mass_mₑ": 0.43, "electron_masses_by_direction_mₑ": {"along b": 0.36, "along c": 0.47, "along a": 0.5}, "electron_density_of_states_mass_mₑ": 0.43, "effective_density_of_conduction_states_at_300_K_per_cm3": 7.1e+18, "conduction_bottom_at": "Γ", "distance_to_the_next_conduction_band_eV": 1.38, "hole_mass_mₑ": 2.5, "hole_masses_by_direction_mₑ": {"along c": 1.1, "along b": 4.0, "along a": 32}, "hole_density_of_states_mass_mₑ": 5.3, "effective_density_of_valence_states_at_300_K_per_cm3": 3.1e+20, "valence_top_at": "zone-boundary point k = (0.5, 0, 0)", "distance_to_the_next_valence_band_eV": 0.0}, "ground_state": {"method": "r²SCAN", "program": "dft", "energy_above_hull_meV_per_atom": 0, "magnetic_order": "none"}, "notes_on_the_results": {"notes": ["Two bands meet at the valence top."]}, "run_times": {"this_property": ["r²SCAN single point with band energies, 5 runs (28 atoms, 32 k-points): from 11 s (bands at 52 k-points) to 21 s (bands at 320 k-points) on 16 vCPUs (AMD EPYC), summing to 82 s.", "r²SCAN single point with band energies, 2 runs (28 atoms, 32 k-points): 12 s (bands at 4 k-points) and 12 s (bands at 1 k-point) on 4 vCPUs (AMD EPYC).", "BoltzTraP2, band interpolation and Boltzmann transport (28 atoms, 5 bands, 368 irreducible k-points): 15 s on 4 vCPUs (Intel Xeon).", "Together these used 24 vCPU-minutes."]}}